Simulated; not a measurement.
{"formula": "La2Pt2Te", "space_group": "P4/mbm", "property": "optical response and colour of a metal", "method": {"name": "r²SCAN+rVV10", "program": "dft", "known_error": "In our tests on 21 metals, its reflectance near 633 nm missed the measured one by 4 percentage points in the median, but by 19 to 28 in copper, TiN and AuAl₂, and in an earlier test by 38 in VN."}, "notes": ["The spectrum is that of independent particles, without local fields or spin–orbit coupling. The free electrons' damping isn't calculated, but taken as 0.1 eV. The transitions between bands are smeared by 0.1 eV, and their lifetimes, which would smooth peaks and dips, are left out.", "A reflectance is a flat surface's at normal incidence, and the colour is that of its mirror reflection in daylight. They and ε are means over polarisations. The film is free-standing and has that mean ε, and the sunlight is AM1.5G. The sphere is far smaller than the wavelength, and a value for a range is a mean over photon energy. The dip is the lowest clear local minimum from 390 to 750 nm, and its place is only rough.", "r²SCAN+rVV10 misplaces the f levels of La, so the transitions from or to them are unreliable.", "The lowest plasmon is taken as the first energy at which ε₁ rises through zero with an ε₂ under 2, or under 5 if that zero is sharp. The strongest peak of energy loss can lie far higher. Over 8 eV ε₁ often grazes zero, so the plasmon can be many eV wide, and another zero could have counted. Its energy hasn't been tested against measurement."], "values": {"unscreened_plasma_energy_of_free_electrons_eV": 3.14, "least_unscreened_plasma_energy_over_polarisations_eV": 3.03, "polarisation_of_plasmon_and_onset": "none, as they are those of the mean ε", "lowest_plasmon_eV": 13.26, "interband_onset_eV": null, "reflectance_percent": {"450 nm": 46, "550 nm": 44, "633 nm": 51, "650 nm": 52}, "permittivity_at_633_nm": {"ε1": -0.18, "ε2": 17}, "dip_in_reflectance": {"wavelength_nm": 490, "reflectance_percent": 43}, "interband_ε2": {"0.5 eV": 26, "0.75 eV": 27, "1 eV": 20, "1.25 eV": 25, "1.5 eV": 29, "2 eV": 16, "3 eV": 16, "5 eV": 9.4}, "plasmonic_quality_−ε1/ε2_at_633_nm": 0.01, "colour_CIELAB": {"L*": 73, "a*": 5, "b*": 0, "C*": 5}, "sunlight_absorbed_by_an_opaque_piece_percent": 49, "daylight_through_a_10_nm_film_percent": 32, "width_of_hyperbolic_range_eV": 0.0, "absorption_of_a_small_sphere_in_water_um2_per_um3": {"400 to 700 nm": 13, "700 to 1350 nm": 5.0}, "mean_interband_ε2_from_800_to_2500_nm": 25}, "structure": {"cell": {"a": 7.985, "c": 3.898}, "sites": [["La", "4g", 0.1776, 0.6776, 0], ["Pt", "4h", 0.3779, 0.8779, 0.5], ["Te", "2b", 0, 0, 0.5]], "relaxed_in": "r²SCAN+rVV10", "starting_structure": "a calculated one from the Alexandria database"}, "ground_state": {"method": "r²SCAN+rVV10", "program": "dft", "energy_above_hull_meV_per_atom": 88, "magnetic_order": "none"}, "notes_on_the_results": {"notes": ["The free electrons' plasma energy is 3.14 eV (3.2 across c and 3.0 along c). The mean ε₁ first rises through zero at 0.59 eV, but with an ε₂ of 32 that is too damped to count as a plasmon. The lowest zero that is sharp, or has little loss, is the plasmon at 13.26 eV.", "Up to 8 eV, the mean ε₂ of the transitions between bands has local peaks of 29 at 1.5 eV and 16 at 2.9 eV. It is already over 1 at 0.3 eV, the lowest energy that is looked at, so no onset is given. A clear window, in which it stays under 1 just above the plasmon, is looked for only where the plasmon lies under 5 eV.", "At 633 nm, by axis, ε is −4.4 + 20i across c and 8.2 + 10i along c. Depending on the polarisation, it reflects 58% across c and 37% along c, a contrast of 21 points.", "Between 0.5 and 5 eV, a small sphere of it in water absorbs with its most prominent peak at 1.13 eV, where its cross-section for each volume is 7.7 μm² per μm³ and ε is −2.2 + 6.4i for the polarisation that absorbs most. By 5 eV that cross-section has risen further, to 55. The sphere's plasmon needs ε₁ near −3.5 and a small ε₂.", "From 3.76 eV to 4.80 eV, ε₁ is negative for one polarisation and positive for another, and that is the widest of several such stretches. But to count as hyperbolic it has to be larger in size than ε₂ in both, and no such range is 0.05 eV wide. Within that stretch it comes nearest at 4.20 eV, where ε is −1.9 + 12i across c and 2.3 + 14i along c."]}, "run_times": {"this_property": ["r²SCAN+rVV10 single point with independent-particle optics (10 atoms, 224 k-points, 112-point k-mesh for the optics, 214 bands, k·p interpolation between the k-points): 2.4 min on 4 vCPUs (AMD EPYC)."]}}